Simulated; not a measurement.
{"formula": "BaLa2Sc2O7", "space_group": "P4_2/mnm", "property": "point defect", "of": {"defect": "Y on Ba's site"}, "method": {"name": "HSE06 supercell at one k-point, with the atoms held where r²SCAN left them after a search in PBEsol, and corrected for its size", "program": "VASP 6.6.1, with our DFT code for the band gap and the permittivities, and pydefect 0.10.1 for the correction", "known_error": "Twenty donors' levels were 0.13 eV from measured ones on average, but the eight deeper than 0.1 eV were 0.3 off and the worst 1.2."}, "notes": ["Charges from +1 to −1 were calculated, in a supercell of 192 atoms whose images lie 11.6 Å apart. There, at one mean-value k-point, away from Γ, VASP relaxed eleven defect structures with PBEsol, and then, with r²SCAN, the best at each charge that the defect held. A relaxation stops, often at its first step in the second functional, once it is predicted to gain under 4 meV more in the first or 8 meV in the second, and that gain is counted. One that runs out of steps may have up to 50 meV left. The size correction (after Kumagai and Oba) uses a static permittivity of 25.", "The remaining notes are on the crystal's structure and ground state.", "The gap in r²SCAN is typically 20 to 30% too narrow, by our tests."], "caution": "Some of these results are doubtful; see the notes after them.", "values": {"stable_charges": null, "transition_levels": null}, "structure": {"cell": {"a": 5.824, "c": 20.663}, "sites": [["Ba", "4f", 0.2418, 0.2418, 0], ["La", "8j", 0.23, 0.23, 0.1836], ["Sc", "8j", 0.2443, 0.2443, 0.4007], ["O", "4e", 0, 0, 0.0942], ["O", "4e", 0, 0, 0.376], ["O", "4g", 0.2813, 0.7187, 0], ["O", "8h", 0, 0.5, 0.11], ["O", "8j", 0.305, 0.305, 0.2921]], "relaxed_in": "r²SCAN", "starting_structure": "a calculated one from the Materials Project"}, "ground_state": {"method": "r²SCAN", "program": "our DFT code", "energy_above_hull_meV_per_atom": 0, "magnetic_order": "none"}, "notes_on_the_results": {"notes": ["VASP then ran HSE06 on two of the defect's structures and on the perfect cell, with the atoms held. Those are the states that were stable in r²SCAN or might become so, and the hybrid hasn't tested any other charge. The valence-band top is the perfect cell's highest level, moved by r²SCAN's step from its k-point to the true top, and the gap of 5.3 eV is HSE06's by our DFT code.", "Its levels in HSE06 aren't settled, since not every run finished soundly.", "Counting from the valence-band top, the study from r²SCAN's energies, in the same gap, has (+1/0) not settled.", "These further numbers aren't settled. HSE06 has only a state at a charge of +1, and so no level."]}, "run_times": {"this_property": ["Our DFT code, r²SCAN single point (48 atoms, 16 k-points): 43 s on 4 vCPUs (Intel Xeon).", "Our DFT code, HSE06 single point with band energies (48 atoms, 16 k-points, bands at 2 k-points): 7.2 min on 32 vCPUs (Intel Xeon).", "Our DFT code, r²SCAN single point with band energies (48 atoms, 36 k-points, bands at 4 k-points): 24 s on 16 vCPUs (Intel Xeon).", "Our DFT code, r²SCAN DFPT Γ-point phonons, permittivity and Born charges with their ground state (48 atoms, 16 k-points, 16-point k-mesh for the field's response in a reduced basis): 25 min on 16 vCPUs (AMD EPYC).", "pydefect, finite-size charge corrections, 22 runs: 2 to 16 s each on 4 vCPUs (AMD EPYC), summing to 2.1 min.", "Its runs, timed or not, include those on the perfect crystal, and the semilocal search for the defect's structures."]}}